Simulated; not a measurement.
{"film": "amorphous In–Ga oxide (In:Ga = 2:1)", "defect": "one added H", "method": "Plane-wave PAW DFT in VASP 6.6.1, with the potentials In_d, Ga_d_GW, Zn, O and H, at 450 eV, in a periodic amorphous cell of about 72 metal atoms, made self-consistent at the one k-point (¼, ¼, ¼). Each run begins with a rough one in PBEsol, which in a charged cell gives a BRMIX warning, as it starts from neutral atoms. Every run is a single point at a structure that r²SCAN relaxed in our DFT code, in a cell that a learned potential had quenched. A defect's structure is a minimum from a search about one site. It needn't be the lowest there, nor its charge the stable one. The cell has one defect for about 100 O, and a uniform background cancels any charge. Its O are matched to the perfect film's by the least movement, which also names any vacant site, and a distance from the defect is from the nearest of that site and its H. r²SCAN and LAK are meta-GGAs, and HSE06 is a screened hybrid. A shift is a core electron's binding energy, as XPS sees it, less its element's mean in the perfect cell. An initial-state shift has no hole, and is that of the depth of r²SCAN's 1s level, for the metals too. A shift with the hole comes from the cost in total energy of taking an electron from one atom's O 1s, In 3d, Ga 2p or Zn 2p shell and out of the cell, while the valence electrons relax, without spin, and the atoms and the other core electrons are held. That cost less the 1s level's depth is set against its mean over eight O, or two atoms of that metal, drawn at random from the perfect cell, and the difference is added to the initial-state shift. A defect's cell is aligned with the perfect one on the levels of the half of the atoms that lie furthest from the defect. The atoms described are any hydroxyl's O, the nearest metal to any H on metal and, where electrons are trapped, the nearby metal or pair of metals whose spheres gain most s electrons in r²SCAN. Beside an H, those must also match the metals that hold the electrons in our DFT code. If that leaves no O or no metal, the most changed one is added, which is that within 4 Å whose 1s level the defect moves most, up or down. In, Ga and Zn count as bonded to O within 2.65, 2.35 and 2.5 Å, and to H within 2.45, 2.2 and 2.25, and H to O within 1.3.", "film's_making": "The film is modelled by 8 cubic, periodic and stoichiometric cells of 180 atoms, with no surface and no hydrogen of their own. A learned potential cooled each from a melt, at 10 K/ps from 1,900 to 700 K, at no pressure. r²SCAN relaxed the cells to zero pressure, though a cube keeps a shear stress of about 1 GPa, and aged them: it put a vacancy (neutral, and +2) or a proton at each O, or a hydride beside each metal atom, relaxed, undid that and relaxed again, and kept any form that was over 0.04 eV lower with no O–O or metal–metal bond. A wider search can still find lower ones. A sputtered or ALD film isn't made so, and its structure may differ.", "known_errors": "An initial-state shift can have the wrong sign beside a defect: in our first 450 or so defects, r²SCAN's hole added 0.4 to 1.0 eV at a hydroxyl, and took 0.3 to 1.0 eV from a metal with trapped electrons, 0.2 ± 0.1 from a hydride's metal and 0.1 ± 0.2 from an O beside a vacancy. Beside a charged defect that was alone, with no free carriers, the shifts would be roughly 0.2 eV higher for each positive charge and lower for each negative one, which can be 100% of them, and that isn't added. The few drawn atoms leave the zero of the shifts with a hole unsure by about 0.04 eV, or 8% of a shift of 0.5 eV. In five defects' cells, a cutoff of 600 eV or four k-points moved r²SCAN's shifts by at most 0.01 eV, or 2% of their mean size. Between gases, such shifts were within about 5% of those of PySCF with all electrons, though each metal had only two or three gases. No larger cell was tried, and no second code has repeated a film.", "lab_check": "Against hydroxyls' measured O 1s shifts in eight crystalline hydroxides and oxyhydroxides, r²SCAN's were 14% (0.16 eV) off on average, mostly too small, which passes our bar of 25%. LAK's and HSE06's were 12% off. In amorphous InGaZnO₄, ZnGa₂O₄ and ZnAl₂O₄, seven separations of O 1s from a metal's line, less the same in that metal's own oxide, were 92% (0.23 eV) off in r²SCAN, which misses that bar, though the sources themselves scatter by 0.1 to 0.3 eV. The shifts of metal–metal bonds in GaSe and InSe had the right sign and were 33% too small, but are too few for a test. No shift at a vacancy or a hydride was checked.", "series": "XPS shifts: added H atoms in amorphous In–Ga oxide (In:Ga = 2:1)", "cell": {"name": "cell 2, site 149", "atoms_with_no_defect": "In48 Ga24 O108", "side_Å": 13.15, "film's_density_g/cm³": 6.44}, "charge": "+1", "hydrogen_is": "a hydroxyl", "atoms_within_4_Å_of_the_defect_or_described_below,_by_their_numbers_in_this_cell,_xyz_in_Å": "H 180: 0.00 0.00 0.00; O 96: -0.48 -0.60 -0.66; O 137: 0.34 0.89 1.26; In 18: -1.86 -1.17 0.92; In 24: -1.66 0.82 -1.84; O 145: -0.08 -1.80 1.92; In 0: 1.75 2.04 0.24; In 20: 1.04 -1.21 -2.19; O 98: -0.21 2.35 -1.36; Ga 56: -1.14 1.50 2.24; O 168: 2.35 0.70 -1.71; O 149: 2.08 -2.10 -0.54; In 44: 1.40 -0.44 2.65; O 127: -2.11 2.23 0.75; O 155: -3.19 0.20 -0.44; O 108: 3.00 0.40 1.21; O 77: 0.07 0.29 -3.25; O 147: -2.76 0.32 2.22; In 34: 1.13 -3.28 0.99; O 152: -0.34 0.51 3.72; In 5: 3.70 -0.79 -0.40; In 45: 1.06 2.21 -2.98; O 134: -2.89 -2.56 -0.38; O 80: -0.55 -2.55 -3.02", "atoms": [{"line": "O 1s of atom 96", "is": "a hydroxyl's O", "neighbours_(and_how_many_O_each_metal_has)": "In at 2.17 Å (6 O), In at 2.19 Å (6 O), In at 2.24 Å (6 O); H at 1.013 Å", "from_the_defect_Å": 1.01, "in_the_perfect_film": "In at 2.05 Å (6 O), In at 2.08 Å (6 O), In at 2.10 Å (6 O)", "moved_from_there_Å": 0.29, "initial-state_shift_in_r²SCAN_eV": 0.78, "of_which_the_change_from_the_perfect_film_eV": 1.59, "shift_with_the_hole_eV": {"r²SCAN": 1.31, "LAK": 1.44, "HSE06": 1.32}}, {"line": "In 3d of atom 24", "is": "the most changed metal within 4 Å", "neighbours": "O at 2.12, 2.16, 2.16, 2.19, 2.29 and 2.39 Å; nearest metal Ga at 3.13 Å", "from_the_defect_Å": 2.61, "in_the_perfect_film": "O at 2.08, 2.14, 2.17, 2.18, 2.32 and 2.50 Å; nearest metal Ga at 3.13 Å", "moved_from_there_Å": 0.09, "initial-state_shift_in_r²SCAN_eV": 0.34, "of_which_the_change_from_the_perfect_film_eV": 0.36, "shift_with_the_hole_eV": {"r²SCAN": 0.31, "LAK": 0.35, "HSE06": 0.31}}], "other_atoms_within_4_Å": {"columns": "the atom (and its neighbours), its distance from the defect in Å, its initial-state shift in r²SCAN, and the change in that from the perfect film, in eV", "rows": ["O 137 (In2Ga) 1.58 -0.14 0.44", "In 18 (6 O) 2.38 0.46 0.31", "O 145 (In3Ga) 2.63 0.07 0.07", "In 0 (7 O) 2.70 -0.18 0.14", "In 20 (6 O) 2.71 0.12 0.35", "O 98 (In4) 2.72 -0.05 -0.01", "Ga 56 (5 O) 2.93 -0.14 0.20", "O 168 (In5) 2.99 0.10 0.12", "O 149 (In4) 3.00 -0.21 0.08", "In 44 (6 O) 3.03 0.13 0.11", "O 127 (InGa2) 3.16 -0.65 0.10", "O 155 (In2Ga2) 3.22 0.10 0.22", "O 108 (In4) 3.26 -0.12 0.10", "O 77 (In4) 3.26 -0.06 0.16", "O 147 (In2Ga2) 3.55 0.47 0.10", "In 34 (6 O) 3.61 -0.18 0.02", "O 152 (InGa2, was In2Ga2) 3.77 -0.37 0.13", "In 5 (6 O) 3.80 0.13 0.07", "In 45 (5 O) 3.85 0.45 0.00", "O 134 (In3Ga) 3.88 0.90 0.22", "O 80 (In3Ga) 3.99 0.26 0.18"]}, "initial-state_shifts_in_r²SCAN_of_the_cell's_107_O_other_than_a_hydroxyl's": {"mean_change_from_the_perfect_film_of_the_13_within_4_Å_eV": 0.15, "greatest_eV": {"here": 0.9, "at_the_same_sites_in_the_perfect_film": 0.73}, "number_over_+0.8_eV": {"here": 1, "at_the_same_sites_in_the_perfect_film": 0}}, "rough_addition_to_the_shifts_beside_the_defect_if_it_were_alone,_with_no_background_or_free_carriers,_as_a_point_charge_in_the_film's_calculated_static_permittivity_eV": 0.17, "mean_seconds_for_one_hole_on_16_vCPUs,_with_the_last_two_starting_from_r²SCAN's_orbitals": {"the start in PBEsol": 402, "r²SCAN": 512, "LAK": 848, "HSE06": 3284}, "run_times": ["r²SCAN ground state, with core levels and field gradients, in VASP, 2 runs (180 to 181 atoms): 667 to 943 s each on 16 vCPUs (AMD EPYC, Intel Xeon).", "single points with a core hole in r²SCAN, then LAK, then HSE06, in VASP, 2 runs (181 atoms): 4,991 to 5,109 s each on 16 vCPUs (AMD EPYC, Intel Xeon).", "LAK ground state, with core levels and field gradients, in VASP (181 atoms): 715 s on 16 vCPUs (Intel Xeon).", "HSE06 ground state, with core levels and field gradients, in VASP (181 atoms): 3,768 s on 16 vCPUs (AMD EPYC)."]}